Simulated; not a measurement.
{"formula": "NaZn4As3", "space_group": "R-3m", "property": "orbital make-up of the electronic states", "method": {"name": "r²SCAN, with Löwdin's projections of the states", "program": "our DFT code", "known_error": "In our tests on 61 crystals, our DFT code and VASP agreed within 0.05 eV on a centre and 1 point on a share nine times in ten, but another choice of orbitals often changes a share by 10 to 60% of itself, and typically moves a centre by 0.1 eV, or by 0.3 for an early metal's d and 0.7 for a metal's p."}, "notes": ["Our DFT code projects the states on free atoms' orbitals, made orthogonal by Löwdin's method, and our own script averages over energy, so counts and shares are approximate.", "A shell's centre is the mean energy of the middle 80% of its filled states, over all its element's atoms, and its marks are the means around their 10% and 90% points. Its count includes its share of the bonds, so a formally empty shell has one too.", "In our tests against measurement (in arXiv:1505.05245 and arXiv:2007.11150), r²SCAN put the d states of Zn and Cd 1.6 to 3.2 eV too high.", "Energies are from the valence-band top, and states are counted down to −17 eV. A shell may have gaps between its marks, so its centre is a mean and needn't be a level. Weight in a distant band can pull a mark far out, and the centre too.", "The shares of the highest filled and the lowest empty state are means over any states that are degenerate with them. Those within 0.3 eV can differ, since a flatter band nearby can outweigh that state."], "caution": "Some of these results are doubtful; see the notes after them.", "structure": {"cell": {"a": 4.134, "c": 32.785}, "sites": [["Na", "3a", 0, 0, 0], ["Zn", "6c", 0, 0, 0.1992], ["Zn", "6c", 0, 0, 0.4084], ["As", "3b", 0, 0, 0.5], ["As", "6c", 0, 0, 0.2737]], "relaxed_in": "r²SCAN", "starting_structure": "a measured one from the Crystallography Open Database"}, "values": {"filled_shells": {"Zn 3d": {"electrons_per_atom": 10.0, "centre_eV": -7.57, "lower_mark_eV": -7.9, "upper_mark_eV": -7.2}, "As 4s": {"electrons_per_atom": 1.8, "centre_eV": -11.17, "lower_mark_eV": -12.2, "upper_mark_eV": -5.7}, "As 4p": {"electrons_per_atom": 4.7, "centre_eV": -2.99, "lower_mark_eV": -6.2, "upper_mark_eV": -1.0}}, "shares_within_0.3_eV_of_the_valence_band_top_percent": {"As 4p": 90, "Zn 3d": 5, "the rest": 4}, "shares_within_0.3_eV_of_the_conduction_band_bottom_percent": {"As 4p": 22, "As 4s": 4, "Zn 3d": 1, "the rest": 73}, "shares_of_the_highest_filled_state_percent": {"As 4p": 91, "Zn 3d": 5, "the rest": 3}, "shares_of_the_lowest_empty_state_percent": {"As 4p": 18, "As 4s": 5, "Zn 3d": 1, "the rest": 76}}, "ground_state": {"method": "r²SCAN", "program": "our DFT code", "energy_above_hull_meV_per_atom": 0, "magnetic_order": "none"}, "notes_on_the_results": {"notes": ["The rest of the states lies in shells that aren't named, such as most elements' outer s, or in no orbital, as between the atoms. At the conduction-band bottom it is so large that the named shells are a poor description. Most metals' empty p shells aren't projected on, so their neighbours' counts and shares take in part of that weight.", "The remaining notes are on the crystal's structure and ground state.", "In r²SCAN, a gap as narrow as this crystal's is often half the real one, or less."]}, "run_times": {"this_property": ["Our DFT code, r²SCAN single point with density of states (8 atoms, 8×8×8 k-mesh, 16×16×16 k-mesh for the density of states): 19 s on 16 vCPUs (AMD EPYC)."]}}